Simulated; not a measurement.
{"formula": "Nb2Pd3Se8", "space_group": "Pbam", "property": "infrared spectrum", "method": {"name": "r²SCAN, from the harmonic vibrations at Γ and the Born charges", "program": "dft", "known_error": "In our tests of r²SCAN on 200 measured infrared and Raman lines of 41 crystals, half of the frequencies were within 1.6% and nine in ten within 7%, soft ones worst, but no intensity was compared with a measurement."}, "notes": ["By symmetry, the optical modes are 12Ag + 12B1g + 6B2g + 6B3g, seen in Raman spectra alone; 6B1u + 13B2u + 13B3u, seen in infrared spectra alone; and 7Au, seen in neither.", "Only a few kinds of bond are examined in naming a mode's motion, so it may also stretch others.", "The lines are at their harmonic, transverse frequencies. Stability away from Γ wasn't calculated. Intensities are areas, averaged over directions and for a mole of the formula as it's written. A relative one has the largest as 100, and is null where symmetry forbids the line. Brackets give the direction of the field that is absorbed. Only the main shares of the kinetic energy are given."], "caution": "Some of these results are doubtful; see the notes after them.", "structure": {"cell": {"a": 11.029, "b": 15.384, "c": 3.592}, "sites": [["Pd", "2a", 0, 0, 0], ["Pd", "4g", 0.1398, 0.2776, 0], ["Nb", "4h", 0.2, 0.8776, 0.5], ["Se", "4g", 0.0316, 0.8427, 0], ["Se", "4g", 0.2227, 0.0011, 0], ["Se", "4h", 0.0672, 0.3756, 0.5], ["Se", "4h", 0.2341, 0.7131, 0.5]], "relaxed_in": "r²SCAN", "starting_structure": "a calculated one from the Materials Project"}, "values": {"infrared_active_lines": 32, "strongest_line_cm-1": 236, "its_intensity_km_per_mol": 299, "total_intensity_km_per_mol": 973, "highest_polar_longitudinal_frequency_cm-1": 290, "lines": [{"frequency_cm-1": 19, "symmetry": "B2g", "relative_intensity": null, "raman_active": true, "kinetic_energy": "Se 60%, Pd 21%, Nb 19%"}, {"frequency_cm-1": 28, "symmetry": "Ag", "relative_intensity": null, "raman_active": true, "kinetic_energy": "Se 56%, Pd 31%"}, {"frequency_cm-1": 30, "symmetry": "B3g", "relative_intensity": null, "raman_active": true, "kinetic_energy": "Se 59%, Pd 25%, Nb 16%"}, {"frequency_cm-1": 33, "symmetry": "Au", "relative_intensity": null, "raman_active": false, "kinetic_energy": "Se 54%, Pd 32%"}, {"frequency_cm-1": 43, "symmetry": "B3u (∥ a)", "relative_intensity": 0, "raman_active": false, "kinetic_energy": "Se 61%, Pd 38%"}, {"frequency_cm-1": 43, "symmetry": "B1g", "relative_intensity": null, "raman_active": true, "kinetic_energy": "Se 57%, Pd 34%"}, {"frequency_cm-1": 54, "symmetry": "B2u (∥ b)", "relative_intensity": 0, "raman_active": false, "kinetic_energy": "Se 57%, Pd 33%"}, {"frequency_cm-1": 57, "symmetry": "B2u (∥ b)", "relative_intensity": 0, "raman_active": false, "kinetic_energy": "Se 65%, Pd 29%"}, {"frequency_cm-1": 61, "symmetry": "B3u (∥ a)", "relative_intensity": 3, "raman_active": false, "kinetic_energy": "Se 58%, Pd 23%, Nb 19%"}, {"frequency_cm-1": 62, "symmetry": "Ag", "relative_intensity": null, "raman_active": true, "kinetic_energy": "Se 54%, Pd 27%, Nb 19%"}, {"frequency_cm-1": 64, "symmetry": "Au", "relative_intensity": null, "raman_active": false, "kinetic_energy": "Pd 66%, Se 33%"}, {"frequency_cm-1": 67, "symmetry": "B1u (∥ c)", "relative_intensity": 4, "raman_active": false, "kinetic_energy": "Pd 77%, Se 23%"}, {"frequency_cm-1": 74, "symmetry": "B1g", "relative_intensity": null, "raman_active": true, "kinetic_energy": "Se 61%, Pd 21%, Nb 18%"}, {"frequency_cm-1": 75, "symmetry": "B3g", "relative_intensity": null, "raman_active": true, "kinetic_energy": "Se 69%, Nb 16%, Pd 15%"}, {"frequency_cm-1": 76, "symmetry": "B2g", "relative_intensity": null, "raman_active": true, "kinetic_energy": "Se 68%, Pd 19%"}, {"frequency_cm-1": 83, "symmetry": "Au", "relative_intensity": null, "raman_active": false, "kinetic_energy": "Pd 41%, Se 39%, Nb 20%"}, {"frequency_cm-1": 86, "symmetry": "B1u (∥ c)", "relative_intensity": 24, "raman_active": false, "kinetic_energy": "Se 47%, Pd 34%, Nb 19%"}, {"frequency_cm-1": 88, "symmetry": "Ag", "relative_intensity": null, "raman_active": true, "kinetic_energy": "Se 70%, Nb 23%"}, {"frequency_cm-1": 93, "symmetry": "B1g", "relative_intensity": null, "raman_active": true, "kinetic_energy": "Se 63%, Nb 25%"}, {"frequency_cm-1": 107, "symmetry": "B2u (∥ b)", "relative_intensity": 0, "raman_active": false, "kinetic_energy": "Se 63%, Pd 22%, Nb 15%"}, {"frequency_cm-1": 108, "symmetry": "B3u (∥ a)", "relative_intensity": 5, "raman_active": false, "kinetic_energy": "Se 54%, Pd 42%"}, {"frequency_cm-1": 120, "symmetry": "B3u (∥ a)", "relative_intensity": 0, "raman_active": false, "kinetic_energy": "Se 60%, Pd 25%, Nb 15%"}, {"frequency_cm-1": 124, "symmetry": "B2u (∥ b)", "relative_intensity": 0, "raman_active": false, "kinetic_energy": "Se 52%, Pd 45%"}, {"frequency_cm-1": 138, "symmetry": "B2g", "relative_intensity": null, "raman_active": true, "kinetic_energy": "Se 100%"}, {"frequency_cm-1": 140, "symmetry": "B3g", "relative_intensity": null, "raman_active": true, "kinetic_energy": "Se 100%"}, {"frequency_cm-1": 145, "symmetry": "Au", "relative_intensity": null, "raman_active": false, "kinetic_energy": "Se 100%"}, {"frequency_cm-1": 145, "symmetry": "B1u (∥ c)", "relative_intensity": 1, "raman_active": false, "kinetic_energy": "Se 100%"}, {"frequency_cm-1": 146, "symmetry": "B2u (∥ b)", "relative_intensity": 8, "raman_active": false, "kinetic_energy": "Se 40%, Pd 40%, Nb 20%"}, {"frequency_cm-1": 147, "symmetry": "B1g", "relative_intensity": null, "raman_active": true, "kinetic_energy": "Pd 49%, Se 37%"}, {"frequency_cm-1": 151, "symmetry": "Ag", "relative_intensity": null, "raman_active": true, "kinetic_energy": "Se 77%, Pd 20%"}, {"frequency_cm-1": 153, "symmetry": "B3u (∥ a)", "relative_intensity": 0, "raman_active": false, "kinetic_energy": "Se 71%, Pd 24%"}, {"frequency_cm-1": 155, "symmetry": "B1g", "relative_intensity": null, "raman_active": true, "kinetic_energy": "Se 93%"}, {"frequency_cm-1": 159, "symmetry": "Ag", "relative_intensity": null, "raman_active": true, "kinetic_energy": "Pd 48%, Se 43%"}, {"frequency_cm-1": 163, "symmetry": "B2u (∥ b)", "relative_intensity": 4, "raman_active": false, "kinetic_energy": "Se 90%"}, {"frequency_cm-1": 163, "symmetry": "B3u (∥ a)", "relative_intensity": 4, "raman_active": false, "kinetic_energy": "Se 49%, Pd 42%"}, {"frequency_cm-1": 171, "symmetry": "B1u (∥ c)", "relative_intensity": 0, "raman_active": false, "kinetic_energy": "Se 100%", "motion": "stretches Pd–Se"}, {"frequency_cm-1": 171, "symmetry": "B3g", "relative_intensity": null, "raman_active": true, "kinetic_energy": "Se 100%", "motion": "stretches Pd–Se"}, {"frequency_cm-1": 172, "symmetry": "B2g", "relative_intensity": null, "raman_active": true, "kinetic_energy": "Se 100%", "motion": "stretches Pd–Se"}, {"frequency_cm-1": 172, "symmetry": "Au", "relative_intensity": null, "raman_active": false, "kinetic_energy": "Se 100%", "motion": "stretches Pd–Se"}, {"frequency_cm-1": 176, "symmetry": "Ag", "relative_intensity": null, "raman_active": true, "kinetic_energy": "Se 86%"}, {"frequency_cm-1": 177, "symmetry": "B3u (∥ a)", "relative_intensity": 3, "raman_active": false, "kinetic_energy": "Se 81%"}, {"frequency_cm-1": 178, "symmetry": "B1g", "relative_intensity": null, "raman_active": true, "kinetic_energy": "Se 75%, Pd 20%"}, {"frequency_cm-1": 179, "symmetry": "B2u (∥ b)", "relative_intensity": 3, "raman_active": false, "kinetic_energy": "Se 66%, Pd 25%", "motion": "stretches Pd–Se"}, {"frequency_cm-1": 185, "symmetry": "B1g", "relative_intensity": null, "raman_active": true, "kinetic_energy": "Se 98%", "motion": "stretches Pd–Se"}, {"frequency_cm-1": 187, "symmetry": "Ag", "relative_intensity": null, "raman_active": true, "kinetic_energy": "Se 96%", "motion": "stretches Pd–Se"}, {"frequency_cm-1": 199, "symmetry": "Ag", "relative_intensity": null, "raman_active": true, "kinetic_energy": "Se 95%"}, {"frequency_cm-1": 200, "symmetry": "B1g", "relative_intensity": null, "raman_active": true, "kinetic_energy": "Se 92%"}, {"frequency_cm-1": 221, "symmetry": "B2u (∥ b)", "relative_intensity": 0, "raman_active": false, "kinetic_energy": "Se 90%"}, {"frequency_cm-1": 222, "symmetry": "B3u (∥ a)", "relative_intensity": 1, "raman_active": false, "kinetic_energy": "Se 87%"}, {"frequency_cm-1": 231, "symmetry": "B2u (∥ b)", "relative_intensity": 10, "raman_active": false, "kinetic_energy": "Pd 43%, Se 37%, Nb 21%", "motion": "stretches Pd–Se"}, {"frequency_cm-1": 232, "symmetry": "B1g", "relative_intensity": null, "raman_active": true, "kinetic_energy": "Se 96%", "motion": "stretches Pd–Se"}, {"frequency_cm-1": 232, "symmetry": "B3u (∥ a)", "relative_intensity": 6, "raman_active": false, "kinetic_energy": "Pd 42%, Se 39%, Nb 18%", "motion": "stretches Pd–Se"}, {"frequency_cm-1": 233, "symmetry": "Ag", "relative_intensity": null, "raman_active": true, "kinetic_energy": "Se 93%", "motion": "stretches Pd–Se and Nb–Se"}, {"frequency_cm-1": 233, "symmetry": "B3g", "relative_intensity": null, "raman_active": true, "kinetic_energy": "Se 40%, Nb 38%, Pd 22%", "motion": "stretches Nb–Se and Pd–Se"}, {"frequency_cm-1": 234, "symmetry": "B2g", "relative_intensity": null, "raman_active": true, "kinetic_energy": "Se 40%, Nb 34%, Pd 26%", "motion": "stretches Pd–Se and Nb–Se"}, {"frequency_cm-1": 236, "symmetry": "Au", "relative_intensity": null, "raman_active": false, "kinetic_energy": "Se 43%, Pd 42%, Nb 15%", "motion": "stretches Pd–Se"}, {"frequency_cm-1": 236, "symmetry": "B1u (∥ c)", "relative_intensity": 100, "raman_active": false, "kinetic_energy": "Pd 43%, Se 42%", "motion": "stretches Pd–Se"}, {"frequency_cm-1": 241, "symmetry": "B3g", "relative_intensity": null, "raman_active": true, "kinetic_energy": "Pd 38%, Se 33%, Nb 30%", "motion": "stretches Pd–Se and Nb–Se"}, {"frequency_cm-1": 241, "symmetry": "B2g", "relative_intensity": null, "raman_active": true, "kinetic_energy": "Pd 34%, Nb 34%, Se 33%", "motion": "stretches Pd–Se and Nb–Se"}, {"frequency_cm-1": 243, "symmetry": "Au", "relative_intensity": null, "raman_active": false, "kinetic_energy": "Nb 49%, Se 32%, Pd 19%", "motion": "stretches Nb–Se"}, {"frequency_cm-1": 244, "symmetry": "B1g", "relative_intensity": null, "raman_active": true, "kinetic_energy": "Se 43%, Pd 43%", "motion": "stretches Pd–Se"}, {"frequency_cm-1": 244, "symmetry": "B1u (∥ c)", "relative_intensity": 74, "raman_active": false, "kinetic_energy": "Nb 50%, Se 33%, Pd 17%", "motion": "stretches Nb–Se"}, {"frequency_cm-1": 245, "symmetry": "Ag", "relative_intensity": null, "raman_active": true, "kinetic_energy": "Se 46%, Pd 44%", "motion": "stretches Pd–Se"}, {"frequency_cm-1": 248, "symmetry": "B3u (∥ a)", "relative_intensity": 0, "raman_active": false, "kinetic_energy": "Pd 55%, Se 45%", "motion": "stretches Pd–Se"}, {"frequency_cm-1": 250, "symmetry": "B2u (∥ b)", "relative_intensity": 2, "raman_active": false, "kinetic_energy": "Pd 54%, Se 44%", "motion": "stretches Pd–Se"}, {"frequency_cm-1": 251, "symmetry": "B2u (∥ b)", "relative_intensity": 5, "raman_active": false, "kinetic_energy": "Se 52%, Pd 47%", "motion": "stretches Pd–Se"}, {"frequency_cm-1": 253, "symmetry": "B3u (∥ a)", "relative_intensity": 0, "raman_active": false, "kinetic_energy": "Se 51%, Pd 49%", "motion": "stretches Pd–Se"}, {"frequency_cm-1": 278, "symmetry": "B3u (∥ a)", "relative_intensity": 40, "raman_active": false, "kinetic_energy": "Nb 55%, Se 44%", "motion": "stretches Nb–Se"}, {"frequency_cm-1": 278, "symmetry": "B2u (∥ b)", "relative_intensity": 18, "raman_active": false, "kinetic_energy": "Nb 53%, Se 45%", "motion": "stretches Nb–Se"}, {"frequency_cm-1": 280, "symmetry": "Ag", "relative_intensity": null, "raman_active": true, "kinetic_energy": "Nb 56%, Se 43%", "motion": "stretches Nb–Se"}, {"frequency_cm-1": 281, "symmetry": "B1g", "relative_intensity": null, "raman_active": true, "kinetic_energy": "Nb 51%, Se 43%", "motion": "stretches Nb–Se"}, {"frequency_cm-1": 285, "symmetry": "B1g", "relative_intensity": null, "raman_active": true, "kinetic_energy": "Nb 54%, Se 41%", "motion": "stretches Nb–Se"}, {"frequency_cm-1": 286, "symmetry": "B2u (∥ b)", "relative_intensity": 8, "raman_active": false, "kinetic_energy": "Se 43%, Nb 43%", "motion": "stretches Nb–Se"}, {"frequency_cm-1": 287, "symmetry": "Ag", "relative_intensity": null, "raman_active": true, "kinetic_energy": "Nb 53%, Se 40%", "motion": "stretches Nb–Se"}, {"frequency_cm-1": 290, "symmetry": "B3u (∥ a)", "relative_intensity": 0, "raman_active": false, "kinetic_energy": "Nb 44%, Se 43%", "motion": "stretches Nb–Se"}]}, "ground_state": {"method": "r²SCAN", "program": "dft", "energy_above_hull_meV_per_atom": 0, "magnetic_order": "none"}, "notes_on_the_results": {"notes": ["The Born charges, as means over directions and each element's atoms, are −0.31 for Pd, 2.96 for Nb and −0.62 for Se. A line's dipole needn't follow from the mean Born charges, since their principal values run from −1.81 to 0.92 for Pd, from 1.06 to 4.53 for Nb and from −1.44 to 0.33 for Se.", "The lowest vibration at Γ, at 19 cm⁻¹, is too near zero to tell whether the crystal would distort.", "The remaining notes are on the crystal's structure and ground state.", "At its size, the gap in r²SCAN is typically 20 to 40% too narrow, by our tests, and can be under half the real one."]}, "run_times": {"this_property": ["r²SCAN DFPT Γ-point phonons, permittivity and Born charges with their ground state (26 atoms, 72 k-points, further k-points of its own for the field's response): 11 min on 16 vCPUs (Intel Xeon)."]}}